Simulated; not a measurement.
{"formula": "NaSn(HPO4)F", "space_group": "Pnma", "property": "phonon spectrum", "method": {"name": "harmonic phonons by finite displacements in r²SCAN+rVV10", "program": "Our DFT code for the forces and phonopy 4.13 for the interpolation, with our own scripts for the force constants and sums", "known_error": "In our tests of r²SCAN, 11 of 136 crystals with a measured structure had an imaginary mode, and in 7 crystals whose lowest mode was at 20i to 73i cm⁻¹, VASP's lay within 9 cm⁻¹ of it."}, "notes": ["The force constants are from frozen waves at 8 distinct wavevectors, on a superlattice that is at least 9 Å across.", "The LO–TO splitting is from Born charges and ε∞ found by perturbation theory in our DFT code with r²SCAN.", "The zone's boundary is listed only where a wave doubles the cell.", "A negative frequency is an imaginary one.", "Wavevectors q are in the reciprocal axes of the conventional cell.", "The values leave out spin–orbit coupling.", "The remaining notes are on the crystal's structure and ground state.", "The gap in r²SCAN+rVV10 is typically 20 to 30% too narrow, by our tests."], "caution": "Some of these results are doubtful; see the notes after them.", "structure": {"cell": {"a": 4.74, "b": 5.187, "c": 18.553}, "sites": [["Na", "4c", 0.2252, 0.25, 0.008], ["Sn", "4c", 0.286, 0.25, 0.6411], ["H", "4c", 0.1822, 0.25, 0.2557], ["P", "4c", 0.263, 0.25, 0.3714], ["O", "4c", 0.3493, 0.25, 0.2872], ["O", "4c", 0.4461, 0.25, 0.1232], ["O", "8d", 0.0997, 0.5091, 0.9039], ["F", "4c", 0.1645, 0.25, 0.5358]], "relaxed_in": "r²SCAN+rVV10", "starting_structure": "a measured one from the Crystallography Open Database"}, "values": {"has_imaginary_modes": true, "most_imaginary_frequency_cm-1": -30, "most_imaginary_at": "q = (1/2, 0, 0)", "highest_frequency_cm-1": 3445, "optical_frequencies_at_gamma_cm-1": [28, 29, 38, 40, 52, 53, 54, 54, 55, 57, 62, 88, 91, 92, 94, 110, 111, 124, 129, 131, 132, 145, 148, 149, 150, 152, 155, 158, 161, 170, 173, 176, 178, 184, 187, 194, 201, 202, 206, 220, 220, 234, 237, 241, 245, 247, 253, 255, 256, 259, 261, 269, 270, 380, 384, 404, 407, 409, 412, 418, 422, 464, 464, 464, 501, 516, 516, 532, 532, 533, 533, 536, 538, 566, 592, 596, 596, 650, 650, 653, 654, 833, 860, 870, 872, 1003, 1014, 1015, 1015, 1030, 1030, 1034, 1034, 1103, 1103, 1116, 1118, 1148, 1149, 1279, 1286, 3300, 3300, 3429, 3445], "frequencies_at_zone_boundary_cm-1": {"q = (1/2, 0, 0)": [-30, -30, -25, -25, 62, 62, 65, 65, 71, 71, 77, 77, 81, 81, 95, 95, 99, 99, 108, 108, 115, 115, 130, 130, 142, 142, 147, 147, 170, 170, 172, 172, 175, 175, 183, 183, 185, 185, 193, 193, 222, 222, 227, 227, 233, 233, 238, 238, 265, 265, 269, 269, 285, 285, 299, 299, 402, 402, 403, 403, 404, 404, 408, 408, 455, 455, 477, 477, 525, 525, 527, 527, 528, 528, 528, 528, 577, 577, 580, 580, 651, 651, 652, 652, 845, 845, 846, 846, 1007, 1007, 1008, 1008, 1032, 1032, 1036, 1036, 1140, 1140, 1144, 1144, 1240, 1240, 1245, 1245, 3374, 3374, 3375, 3375], "q = (1/2, 0, 1/2)": [-30, -30, -25, -25, 62, 62, 65, 65, 71, 71, 77, 77, 81, 81, 95, 95, 99, 99, 108, 108, 115, 115, 129, 129, 142, 142, 147, 147, 170, 170, 172, 172, 176, 176, 183, 183, 185, 185, 193, 193, 222, 222, 227, 227, 233, 233, 238, 238, 265, 265, 268, 268, 286, 286, 298, 298, 402, 402, 403, 403, 404, 404, 408, 408, 455, 455, 477, 477, 525, 525, 527, 527, 528, 528, 528, 528, 577, 577, 580, 580, 651, 651, 651, 651, 845, 845, 846, 846, 1007, 1007, 1008, 1008, 1032, 1032, 1036, 1036, 1141, 1141, 1144, 1144, 1240, 1240, 1245, 1245, 3374, 3374, 3375, 3375], "q = (0, 0, 1/2)": [13, 13, 24, 24, 36, 36, 40, 40, 50, 50, 55, 55, 60, 60, 89, 89, 97, 97, 109, 109, 126, 126, 131, 131, 148, 148, 150, 150, 151, 151, 159, 159, 174, 174, 176, 176, 187, 187, 200, 200, 201, 201, 220, 220, 237, 237, 246, 246, 254, 254, 256, 256, 264, 264, 271, 271, 382, 382, 405, 405, 411, 411, 420, 420, 464, 464, 500, 500, 516, 516, 532, 532, 533, 533, 537, 537, 592, 592, 596, 596, 650, 650, 653, 653, 861, 861, 871, 871, 1014, 1014, 1015, 1015, 1030, 1030, 1034, 1034, 1103, 1103, 1118, 1118, 1148, 1148, 1285, 1285, 3300, 3300, 3444, 3444], "q = (0, 1/2, 1/2)": [54, 54, 61, 61, 62, 62, 64, 64, 70, 70, 86, 86, 89, 89, 92, 92, 106, 106, 114, 114, 122, 122, 145, 145, 150, 150, 175, 175, 179, 179, 194, 194, 208, 208, 215, 215, 217, 217, 218, 218, 221, 221, 224, 224, 240, 240, 253, 253, 254, 254, 266, 266, 271, 271, 272, 272, 378, 378, 410, 410, 413, 413, 420, 420, 465, 465, 477, 477, 509, 509, 531, 531, 540, 540, 543, 543, 573, 573, 576, 576, 662, 662, 672, 672, 828, 828, 864, 864, 984, 984, 1008, 1008, 1102, 1102, 1104, 1104, 1113, 1113, 1120, 1120, 1147, 1147, 1271, 1271, 3300, 3300, 3420, 3420], "q = (0, 1/2, 0)": [54, 54, 60, 60, 62, 62, 63, 63, 75, 75, 80, 80, 91, 91, 92, 92, 108, 108, 111, 111, 124, 124, 145, 145, 150, 150, 174, 174, 180, 180, 194, 194, 208, 208, 215, 215, 216, 216, 219, 219, 222, 222, 224, 224, 240, 240, 253, 253, 253, 253, 266, 266, 271, 271, 272, 272, 378, 378, 410, 410, 414, 414, 420, 420, 465, 465, 477, 477, 509, 509, 531, 531, 540, 540, 543, 543, 573, 573, 576, 576, 662, 662, 671, 671, 828, 828, 864, 864, 984, 984, 1008, 1008, 1102, 1102, 1104, 1104, 1113, 1113, 1120, 1120, 1147, 1147, 1270, 1270, 3300, 3300, 3421, 3421], "q = (1/2, 1/2, 0)": [56, 56, 56, 56, 81, 81, 81, 81, 94, 94, 94, 94, 104, 104, 104, 104, 114, 114, 114, 114, 125, 125, 125, 125, 148, 148, 148, 148, 172, 172, 172, 172, 181, 181, 181, 181, 204, 204, 204, 204, 223, 223, 223, 223, 239, 239, 239, 239, 247, 247, 247, 247, 276, 276, 276, 276, 396, 396, 396, 396, 425, 425, 425, 425, 462, 462, 462, 462, 513, 513, 513, 513, 547, 547, 547, 547, 569, 569, 569, 569, 670, 670, 670, 670, 842, 842, 842, 842, 990, 990, 990, 990, 1081, 1081, 1081, 1081, 1124, 1124, 1124, 1124, 1211, 1211, 1211, 1211, 3372, 3372, 3372, 3372], "q = (1/2, 1/2, 1/2)": [56, 56, 56, 56, 81, 81, 81, 81, 94, 94, 94, 94, 105, 105, 105, 105, 114, 114, 114, 114, 125, 125, 125, 125, 148, 148, 148, 148, 172, 172, 172, 172, 181, 181, 181, 181, 204, 204, 204, 204, 223, 223, 223, 223, 239, 239, 239, 239, 247, 247, 247, 247, 276, 276, 276, 276, 396, 396, 396, 396, 425, 425, 425, 425, 462, 462, 462, 462, 513, 513, 513, 513, 547, 547, 547, 547, 569, 569, 569, 569, 670, 670, 670, 670, 842, 842, 842, 842, 990, 990, 990, 990, 1082, 1082, 1082, 1082, 1124, 1124, 1124, 1124, 1211, 1211, 1211, 1211, 3372, 3372, 3372, 3372]}, "dispersion_cm-1": {"(ζ, 0, 0)": {"ζ = 0": [0, 0, 0, 28, 29, 38, 40, 52, 53, 54, 54, 55, 58, 62, 88, 91, 92, "…", 1286, 3300, 3320, 3429, 3445], "ζ = 1/4*": [-27, -24, 16, 26, 36, 48, 53, 54, 59, 67, 71, 73, 73, 79, 91, "…", 1272, 3332, 3338, 3411, 3415], "ζ = 5/12*": [-31, -30, -23, -18, 59, 60, 60, 67, 69, 69, 77, 80, 81, 82, 94, "…", 1254, 3360, 3361, 3387, 3388], "ζ = 1/2": [-30, -30, -25, -25, 62, 62, 65, 65, 71, 71, 77, 77, 81, 81, 95, 95, 99, 99, 108, 108, 115, 115, 130, 130, 142, 142, 147, 147, 170, 170, "…", 1144, 1144, 1240, 1240, 1245, 1245, 3374, 3374, 3375, 3375]}, "(0, ζ, 0)": {"ζ = 0": [0, 0, 0, 28, 29, 38, 40, 53, 54, 54, 55, 57, 62, 88, 89, 92, 94, "…", 1286, 3300, 3300, 3429, 3445], "ζ = 1/8*": [-12, 7, 32, 39, 39, 49, 55, 55, 55, 56, 69, 74, 79, 86, 88, 96, "…", 1283, 3300, 3300, 3428, 3439], "ζ = 1/4*": [21, 31, 42, 46, 54, 59, 61, 63, 64, 64, 86, 88, 89, 91, 95, "…", 1277, 3300, 3300, 3424, 3429], "ζ = 1/2": [54, 54, 60, 60, 62, 62, 63, 63, 75, 75, 80, 80, 91, 91, 92, 92, 108, 108, 111, 111, 124, 124, 145, 145, 150, 150, 174, 174, 180, 180, "…", 1120, 1120, 1147, 1147, 1270, 1270, 3300, 3300, 3421, 3421]}, "(0, 0, ζ)": {"ζ = 0": [0, 0, 0, 28, 29, 39, 40, 52, 53, 54, 54, 55, 57, 62, 88, 91, 92, "…", 1286, 3300, 3300, 3445, 3445], "ζ = 1/4*": [6, 12, 19, 21, 34, 35, 41, 51, 51, 52, 55, 55, 56, 62, 88, "…", 1285, 3300, 3300, 3445, 3445], "ζ = 1/2": [13, 13, 24, 24, 36, 36, 40, 40, 50, 50, 55, 55, 59, 59, 89, 89, 97, 97, 109, 109, 126, 126, 131, 131, 148, 148, 150, 150, 151, 151, "…", 1118, 1118, 1148, 1148, 1285, 1285, 3300, 3300, 3444, 3444]}}, "density_of_states": {"bin_width_cm-1": 200, "percent_of_modes": [34, 19, 20, 4, 6, 10, 3, 0, 0, 0, 0, 0, 0, 0, 0, 0, 2, 1], "percent_imaginary": 0.4}, "mean_frequency_cm-1": null, "zero_point_energy_meV_per_atom": null, "vibrational_entropy_J_per_K_mol_atoms": null, "isochoric_heat_capacity_J_per_K_mol_atoms": null}, "ground_state": {"method": "r²SCAN+rVV10", "program": "our DFT code", "energy_above_hull_meV_per_atom": 0, "magnetic_order": "none"}, "notes_on_the_results": {"notes": ["There are imaginary modes at 2 of the 8 wavevectors that were calculated. The lowest calculated mode is 30i cm⁻¹ at q = (1/2, 0, 0). It has 47% of its kinetic energy on Sn and 38% on O, and moves the atoms mostly along b. O moves furthest. So the crystal would distort at 0 K, unless zero-point motion prevents it. Heat can make such a structure stable, which harmonic phonons can't show.", "The optical frequencies at Γ are without the shift of the longitudinal modes, which takes none above the highest.", "The sums over the modes don't count as values, since they need every mode to be real. With every imaginary mode, which is 0.4% of all, taken as a real one of the same size, the sums over the zone give a mean frequency of 534 cm⁻¹, a zero-point energy of 99.4 meV per atom, and at 298 K an entropy of 21.0 and a heat capacity of 17.0 J/(K·mol of atoms). The lowest gap in the spectrum runs from 305 to 378 cm⁻¹.", "The dispersion's lines are in the reciprocal axes of the conventional cell, and run from Γ up to the wave that doubles the primitive cell. A point with * is interpolated, which is least sure for the lowest branches, and can make a real mode imaginary. At ζ = 0 the longitudinal modes have their shift for that direction. On a superlattice under 10 Å across, a low mode with * can be off by half or more, as one was in our test of HfVGe. A mode with * that lies below the lowest calculated one may be the interpolation's own error. Only the lowest and the highest modes are listed, and … stands for the rest."]}, "run_times": {"this_property": ["Our DFT code, r²SCAN+rVV10 single point, 142 runs: from 17 s (36 atoms, 64 k-points) to 55 s (72 atoms, 32 k-points) on 16 vCPUs, summing to 90 min.", "Our DFT code, r²SCAN DFPT permittivity and Born charges with their ground state (36 atoms, 24 k-points, further k-points of its own for the field's response): 33 s on 16 vCPUs (AMD EPYC).", "phonopy, phonon spectrum and thermal properties from given force constants (36 atoms): 10 s on 4 vCPUs (AMD EPYC).", "phonopy, phonon density of states from given force constants (36 atoms): 4 s on 4 vCPUs (AMD EPYC).", "phonopy, phonon dispersion from given force constants (36 atoms): 3 s on 4 vCPUs (AMD EPYC).", "Together these used 24 vCPU-hours."]}}